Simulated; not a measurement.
{"formula": "Ca5Al2Si3O14", "space_group": "C2/c", "property": "surface energy and band edges", "of": {"face": "(1 1 0)", "terminations": ["Ca (out of CaAlO), with O (out of CaO2) at 0.59 Å, O (out of SiO2) at 0.83 Å, CaO (out of CaO2) at 1.04 Å, O at 1.16 Å, Si (out of SiO) at 1.37 Å, O (out of CaAlO) at 1.67 Å, Al at 2.17 Å, CaO (out of CaO2) at 2.37 Å and O at 2.49 Å beneath it as cut", "O (out of CaO2), with CaAl (out of CaAlO) at 0.62 Å, CaO at 0.77 Å, O (out of SiO) at 0.93 Å, O (out of CaO2) at 1.22 Å, SiO (out of SiO2) at 1.47 Å, CaO (out of CaO2) at 1.67 Å, O at 1.80 Å, SiO at 2.01 Å, CaO at 2.17 Å, AlO (out of CaAlO) at 2.32 Å and Al at 2.80 Å beneath it as cut"]}, "method": {"name": "r²SCAN on a slab", "program": "dft"}, "notes": ["The cut isn't flat, but goes round some atoms.", "The slab's two sides differ, so its energy and stress are their means, and any pair of numbers is in the order of the terminations.", "The slab is bare and stoichiometric. A learned potential (PET-OMat) chose its cut.", "The remaining notes are on the crystal's structure and ground state.", "The gap in r²SCAN is typically 20 to 30% too narrow, by our tests."], "caution": "Some of these results are doubtful; see the notes after them.", "values": {"mean_surface_energy_J_per_m2": null, "ionisation_energy_eV": null, "electron_affinity_eV": null}, "structure": {"cell": {"a": 9.044, "b": 5.173, "c": 21.584, "beta": 97.98}, "sites": [["Ca", "4e", 0, 0.1865, 0.25], ["Ca", "8f", 0.096, 0.2501, 0.5403], ["Ca", "8f", 0.2057, 0.2555, 0.861], ["Al", "8f", 0.0518, 0.245, 0.4018], ["Si", "4c", 0.25, 0.25, 0], ["Si", "8f", 0.1428, 0.2622, 0.684], ["O", "8f", 0.0371, 0.0357, 0.6477], ["O", "8f", 0.0626, 0.4652, 0.1605], ["O", "8f", 0.1035, 0.2243, 0.0487], ["O", "8f", 0.135, 0.4726, 0.9485], ["O", "8f", 0.1632, 0.2053, 0.7569], ["O", "8f", 0.1721, 0.0145, 0.4536], ["O", "8f", 0.2, 0.2547, 0.3453]], "relaxed_in": "r²SCAN", "starting_structure": "a calculated one from the Materials Cloud three-dimensional crystals database, as copied in the data set Massive Atomic Diversity", "slab": {"atoms": 240, "thickness_A": 22.4, "surface_cell": {"a": 5.21, "b": 21.58, "gamma": 96.9}}}, "ground_state": {"method": "r²SCAN", "program": "dft", "energy_above_hull_meV_per_atom": 57, "magnetic_order": "none"}, "notes_on_the_results": {"notes": ["As cut, the slab has an electric field inside, from a polar cut or from charge that passes between its sides, and it wasn't relaxed. Another termination of this face needn't have one. Such a field tilts a slab's levels, and makes its energy depend on its thickness. So its figures are unreliable, and none is given as a value.", "The cut breaks 27.8 Ca–O (2.42 to 2.87 Å), 6.3 Al–O (1.87 to 1.95 Å) and 3.6 Si–O (1.78 to 1.82 Å) bonds per nm², besides 2.7 Ca–O (3.03 to 3.12 Å) contacts, for the two new faces together."], "on_the_method": {"known_error": "None applies, since it gives no value."}}, "run_times": {"this_property": ["The learned potential PET-OMat, first guess at the structure, which DFT may not use (48 atoms): 11 s on 4 vCPUs (AMD EPYC).", "The learned potential PET-OMat, screening and relaxations of candidate slabs, 8 runs: from 9 s (at most 128 atoms) to 27 min (at most 200 atoms, 17 faces) on 16 vCPUs (AMD EPYC), summing to 50 min.", "r²SCAN single point, 17 runs: from 13 s (48 atoms, 24 k-points) to 12 min (240 atoms, 33 k-points, cell with vacuum) on 16 vCPUs (AMD EPYC), summing to 33 min.", "r²SCAN single point, 2 runs (240 atoms, 33 k-points, cell with vacuum): 10 min each on 32 vCPUs (AMD EPYC).", "r²SCAN relaxation in a fixed cell, 4 runs (cell with vacuum): from 64 s (144 atoms, 4 k-points, 6 steps) to 2.1 min (288 atoms, 2 k-points, 8 steps) on 16 vCPUs (AMD EPYC), summing to 6.5 min.", "r²SCAN single point with band energies, 2 runs (cell with vacuum): 4.4 min (240 atoms, 4 k-points, bands at 13 k-points) and 5.4 min (288 atoms, 3 k-points, bands at 10 k-points) on 16 vCPUs (AMD EPYC).", "r²SCAN single point with band energies, 2 runs (48 atoms, bands at 1 k-point): 16 s (15 k-points) and 17 s (16 k-points) on 4 vCPUs (AMD EPYC).", "HSE06 single point with band energies (48 atoms, 15 k-points, bands at 3 k-points): 36 s on 16 vCPUs (AMD EPYC).", "HSE06 single point, 2 runs (cell with vacuum): 4.4 min (144 atoms, 3 k-points) and 5.6 min (192 atoms, 2 k-points) on 16 vCPUs (AMD EPYC).", "Together these used 40 vCPU-hours.", "These runs were for 5 cuts of its faces together."]}}